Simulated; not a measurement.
{"formula": "VCr3Pd12", "space_group": "P4/mmm", "property": "magnetic ground state among collinear orders", "method": {"name": "r²SCAN", "program": "dft", "known_error": "On metals of V to Ni other than oxides and halides in our tests, it told rightly whether a magnet has a net moment or is an antiferromagnet in 82 of 96, made strong magnets' net moments 14% too large on average, and gave moments to 13 of 22 that have no magnetic order. Its competing phases and elements may have used any of our builds. Put on one zero, their energies agreed within 0.13 meV per atom in nine of ten, but about one magnetic run in fifty ended in another state."}, "notes": ["The moments are spins alone, and a site's is that within a sphere whose radius is about 0.4 of its atom's shortest bond.", "A label such as Cr1 counts that element's sites, in the structure's order.", "Plain r²SCAN's moments in the antiferromagnetic metals that we tested were about right where the measured ones are large, but 1 to 2 μB too high where those are about 2 μB or less. Plain r²SCAN also gives moments, small or large, to many metals that have no magnetic order."], "caution": "Some of these results are doubtful; see the notes after them.", "values": {"magnetic_order": "antiferromagnetic", "kind_of_order_is_decided_in_this_method": true, "net_moment_μB_per_formula_unit": 0.0, "site_moments_μB": {"V": [1.84, -1.84], "Cr1": [3.42, -3.42], "Cr2": [3.47, -3.47]}, "list_of_orders": [{"order": "the ground state's order (spins opposed in all of the Cr1–Cr2 pairs at 3.87 Å, all of the V–V pairs at 3.88 Å and all of the Cr1–Cr1 pairs at 3.88 Å)", "energy_meV_per_magnetic_atom": -105}, {"order": "spins opposed in all of the Cr1–Cr2 pairs at 3.87 Å and all of the Cr1–Cr1 pairs at 3.88 Å (no moment on V)", "energy_meV_per_magnetic_atom": -56}, {"order": "spins opposed in none of the Cr1–Cr2 pairs at 3.87 Å, all of the V–V pairs at 3.88 Å and all of the Cr1–Cr1 pairs at 3.88 Å", "energy_meV_per_magnetic_atom": -28}, {"order": "parallel spins (0.4 μB on V)", "energy_meV_per_magnetic_atom": 0}]}, "structure": {"cell": {"a": 3.886, "c": 15.595}, "sites": [["V", "1a", 0, 0, 0], ["Cr", "1b", 0, 0, 0.5], ["Cr", "2g", 0, 0, 0.2502], ["Pd", "1c", 0.5, 0.5, 0], ["Pd", "1d", 0.5, 0.5, 0.5], ["Pd", "2h", 0.5, 0.5, 0.2487], ["Pd", "4i", 0, 0.5, 0.1224], ["Pd", "4i", 0, 0.5, 0.3748]], "relaxed_in": "r²SCAN", "starting_structure": "a calculated one from the Alexandria database"}, "ground_state": {"method": "r²SCAN", "program": "dft", "energy_above_hull_meV_per_atom": 0}, "notes_on_the_results": {"notes": ["By their coarse meshes of k-points, the list's energies can be several meV off.", "Spins are opposed in all of the Cr1–Cr1 pairs at 3.89 Å and in all of the Cr2–Cr2 pairs at 3.89 Å.", "This is the lowest state found from 14 collinear starts. The list's distances and energies, per V or Cr atom, are from rougher runs with fewer k-points, on the structure relaxed from parallel spins. With the two compared states relaxed and with the full k-points, this state lies 109 meV per V or Cr atom below the state that parallel spins led to. The list leaves out further states, from +3.5 up."]}}